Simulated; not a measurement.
{"formula": "Mg7Au", "space_group": "Fm-3m", "property": "electric field gradients and quadrupole couplings", "method": {"name": "r²SCAN", "program": "dft", "known_error": "In our tests on 74 crystals, 83 quadrupole couplings of various elements lay typically 10% from the measured ones, and within 25% four times in five, though small ones can be far off."}, "notes": ["The gradients are for atoms at rest. Vzz is the tensor's principal value of largest size. A coupling is the size of eQVzz/h, for the isotope's tabulated quadrupole moment Q (Stone, IAEA, INDC(NDS)-0833, 2021). A site's number counts its element's sites in the structure's order.", "Spin–orbit coupling is left out, which can move the gradients at and beside Au. In our tests it moved some heavy elements' by next to nothing, and Bi's in Bi₂Se₃ by over half."], "caution": "Some of these results are doubtful; see the notes after them.", "values": {"sites": {"Mg1": {"Vzz_1e21_V_per_m2": 0.0}, "Mg2": {"Vzz_1e21_V_per_m2": 0.14, "asymmetry": 0.27, "Vzz_axis": "along ⟨110⟩ (towards a neighbouring Au)", "isotope": "25Mg", "quadrupole_coupling_size_MHz": 0.653, "highest_NQR_line_MHz": 0.193}, "Au": {"Vzz_1e21_V_per_m2": 0.0}}}, "structure": {"cell": {"a": 8.716}, "sites": [["Mg", "4a", 0, 0, 0], ["Mg", "24d", 0, 0.25, 0.25], ["Au", "4b", 0.5, 0.5, 0.5]], "relaxed_in": "r²SCAN", "starting_structure": "a calculated one from the Alexandria database"}, "ground_state": {"method": "r²SCAN", "program": "dft", "energy_above_hull_meV_per_atom": 103, "magnetic_order": "none"}, "notes_on_the_results": {"notes": ["At Mg2, a coarser mesh of k-points changes the gradient by 13%."]}, "run_times": {"this_property": ["r²SCAN single point with electric field gradients, 2 runs (8 atoms): 8 s (11×11×11 k-mesh) and 9 s (13×13×13 k-mesh) on 4 vCPUs (AMD EPYC)."]}}